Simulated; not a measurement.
{"formula": "SrCaO2", "space_group": "P4/mmm", "property": "Seebeck coefficient against doping and temperature", "of": {"carriers": "holes"}, "method": {"name": "Boltzmann equation at a constant relaxation time, on HSE06's bands with spin–orbit coupling, as our own script fitted them to its levels and r²SCAN's", "program": "The DFT code and BoltzTraP2 26.3.1", "known_error": "In our only tests with gaps over 1 eV in r²SCAN, on three oxides and TiCoSb, whose gaps reach 2.2 eV, it fell short of all 14 measured coefficients, typically by a third."}, "notes": ["BoltzTraP2 interpolated the bands from 321 k-points that symmetry leaves distinct, and misses further points near the edges by about 1 meV.", "Each mass is that of one parabolic band with as many holes and the same conductivity or Seebeck coefficient.", "The values without an axis are for grains of all orientations side by side.", "While one sign of carrier conducts, the coefficient depends on how the relaxation time changes with energy, and not on its length. The second set of values has scattering in proportion to the density of states, which in doped crystals missed measurements by more, nearly always falling short, and sometimes had the wrong sign.", "Doping only moves the Fermi level in the static crystal's bands, which is crude at 10²¹ per cm³. Phonon drag and polarons are left out, and whether the crystal can be so doped or so heated isn't calculated.", "The remaining notes are on the crystal's structure and ground state.", "The gap in r²SCAN is typically 20 to 30% too narrow, by our tests."], "caution": "Some of these results are doubtful; see the notes after them.", "structure": {"cell": {"a": 3.534, "c": 4.993}, "sites": [["Sr", "1a", 0, 0, 0], ["Ca", "1d", 0.5, 0.5, 0.5], ["O", "1b", 0, 0, 0.5], ["O", "1c", 0.5, 0.5, 0]], "relaxed_in": "r²SCAN", "starting_structure": "a calculated one from the Materials Project"}, "values": {"net_doping_per_cm3": [1e+18, 1e+19, 1e+20, 1e+21], "seebeck_coefficient_microvolt_per_K": {"300 K": [665, 469, 287, 148], "600 K": [817, 619, 423, 240], "900 K": [881, 683, 485, 292]}, "seebeck_coefficient_with_scattering_by_density_of_states_microvolt_per_K": {"300 K": [520, 325, 150, 60], "600 K": [680, 483, 291, 137], "900 K": [777, 579, 383, 207]}, "seebeck_coefficient_by_axis_microvolt_per_K": {"a": {"300 K": [657, 460, 278, 141], "600 K": [806, 608, 412, 231], "900 K": [872, 673, 476, 284]}, "c": {"300 K": [727, 530, 343, 183], "600 K": [863, 665, 467, 275], "900 K": [913, 715, 516, 320]}}, "conductivity_over_relaxation_time_1e18_per_ohm_m_s": {"300 K": [0.02, 0.2, 2.0, 19], "600 K": [0.018, 0.18, 1.8, 18], "900 K": [0.017, 0.17, 1.7, 17]}, "conductivity_over_relaxation_time_by_axis_1e18_per_ohm_m_s": {"a": {"300 K": [0.027, 0.27, 2.6, 23], "600 K": [0.022, 0.22, 2.2, 21], "900 K": [0.02, 0.2, 1.9, 19]}, "c": {"300 K": [0.0073, 0.073, 0.77, 9.6], "600 K": [0.01, 0.1, 1.0, 11], "900 K": [0.011, 0.11, 1.1, 12]}}, "fermi_level_below_the_valence_band_top_eV": {"300 K": [-0.12, -0.06, 0.01, 0.1], "600 K": [-0.32, -0.2, -0.08, 0.05], "900 K": [-0.55, -0.38, -0.2, -0.01]}, "conductivity_mass_in_electron_masses": {"300 K": [1.4, 1.4, 1.4, 1.5], "600 K": [1.6, 1.6, 1.6, 1.6], "900 K": [1.7, 1.7, 1.7, 1.7]}, "seebeck_mass_in_electron_masses": {"300 K": [3.8, 3.8, 4.3, 6.0], "600 K": [6.1, 6.1, 6.2, 6.7], "900 K": [6.7, 6.7, 6.7, 6.9]}, "highest_power_factor_over_relaxation_time_1e10_W_per_m_K2_s": {"300 K": 41, "600 K": 100, "900 K": 140}, "doping_at_that_power_factor_per_cm3": {"300 K": 1e+21, "600 K": 1e+21, "900 K": 1e+21}, "seebeck_coefficient_at_that_power_factor_microvolt_per_K": {"300 K": 148, "600 K": 240, "900 K": 292}, "gap_of_these_bands_eV": 4.9}, "ground_state": {"method": "r²SCAN", "program": "dft", "energy_above_hull_meV_per_atom": 54, "magnetic_order": "none"}, "notes_on_the_results": {"notes": ["The bands are r²SCAN's, corrected by a fit to HSE06's own levels at 64 k-points. Near the edges the fit misses a point that is left out of it by about 2 meV, on average.", "The bands have a gap of 4.90 eV, against a gap of 3.83 eV in r²SCAN with spin–orbit coupling.", "Within 0.3 eV of their top, the valence bands have maxima at Γ (one valley), at Γ (one valley, 0.04 eV lower), at M (one valley, shared by 2 bands, 0.06 eV lower), at Γ (one valley, 0.12 eV lower) and further off at other points. Valleys with a barrier of under 15 meV between them count as one.", "The highest power factor is sought among the dopings of 10¹⁷ to 10²¹ per cm³ that give the coefficient the carriers' own sign, and leave the Fermi level within 0.5 eV of the gap. At 300, 600 and 900 K it is still rising at one of those limits.", "The remaining notes are on the crystal's structure and ground state.", "Another structure of this formula, one from Alexandria in space group R-3m, lies 26 meV per atom below the crystal."]}, "run_times": {"this_property": ["r²SCAN+SOC single point with band energies, 3 runs (4 atoms, 150 k-points): from 10 s (bands at 16 k-points) to 18 s (bands at 103 k-points) on 4 vCPUs (Intel Xeon), summing to 44 s.", "r²SCAN+SOC single point with band energies (4 atoms, 150 k-points, bands at 179 k-points): 8 s on 16 vCPUs (Intel Xeon).", "Gaussian-process model of a hybrid's correction to the bands, 3 runs: 1 to 2 s each on 4 vCPUs (AMD EPYC), summing to 5 s.", "HSE06+SOC single point with band energies, 2 runs (4 atoms, 72 k-points, light settings): 10 s (bands at 28 k-points) and 12 s (bands at 20 k-points) on 16 vCPUs (AMD EPYC).", "BoltzTraP2, band interpolation and Boltzmann transport (4 atoms, 8 bands, 321 irreducible k-points): 7 s on 4 vCPUs (AMD EPYC).", "BoltzTraP2, band interpolation and search for valleys (4 atoms, 8 bands, 321 irreducible k-points): 4 s on 4 vCPUs (AMD EPYC).", "Together these used 12 vCPU-minutes."]}}